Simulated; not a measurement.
{"formula": "La3PtCu2In3", "space_group": "P-62m", "property": "electric field gradients and quadrupole couplings", "method": {"name": "r²SCAN", "program": "dft", "known_error": "These runs use's own PAW data, which differ from the ground state's."}, "notes": ["The gradients are for atoms at rest. Vzz is the tensor's principal value of largest size. A coupling is the size of eQVzz/h, for the isotope's tabulated quadrupole moment Q (Stone, IAEA, INDC(NDS)-0833, 2021).", "Spin–orbit coupling is left out, which can move the gradients at and beside Pt and In. In our tests it moved some heavy elements' by next to nothing, and Bi's in Bi₂Se₃ by over half.", "We haven't compared a gradient at Pt with measurement, so the known error doesn't cover it."], "caution": "Some of these results are doubtful; see the notes after them.", "values": {"sites": {"La": {"Vzz_1e21_V_per_m2": 8.8, "asymmetry": 0.17, "isotope": "139La", "quadrupole_coupling_size_MHz": 43.8, "highest_NQR_line_MHz": 9.37}, "Pt": {"Vzz_1e21_V_per_m2": -4.73, "asymmetry": 0.0, "Vzz_axis": "along c"}, "Cu": {"Vzz_1e21_V_per_m2": 7.01, "asymmetry": 0.0, "isotope": "63Cu", "quadrupole_coupling_size_MHz": 37.3, "highest_NQR_line_MHz": 18.6}, "In": {"Vzz_1e21_V_per_m2": 5.21, "asymmetry": 0.44, "isotope": "115In", "quadrupole_coupling_size_MHz": 97.3, "highest_NQR_line_MHz": 16.0}}}, "structure": {"cell": {"a": 7.568, "c": 4.316}, "sites": [["La", "3f", 0.4126, 0, 0], ["Pt", "1a", 0, 0, 0], ["Cu", "2d", "1/3", "2/3", 0.5], ["In", "3g", 0.754, 0, 0.5]], "relaxed_in": "r²SCAN", "starting_structure": "a calculated one from the Open Quantum Materials Database"}, "ground_state": {"method": "r²SCAN", "program": "dft", "energy_above_hull_meV_per_atom": 54, "magnetic_order": "none"}, "notes_on_the_results": {"notes": ["By Löwdin's projections in the DFT code, Pt's d orbitals hold 8.99 electrons, and dxy + dx²−y² − (dxz + dyz)/2 − dz² is +0.04, with z along the axis of Vzz. These counts move charge from anions to cations, so they compare only between sites with like neighbours, and to about 0.03 electron. A positive imbalance makes Vzz more positive, but uneven p orbitals, which aren't counted, often outweigh it.", "The gradient at Pt is what is left of large parts that cancel.", "At La, Cu and In, a coarser mesh of k-points may change the gradient by up to a quarter, or by 0.04 × 10²¹ V/m² where it is small."]}, "run_times": {"this_property": ["r²SCAN single point with electric field gradients (9 atoms, 2,299 k-points): 93 s on 4 vCPUs (Intel Xeon).", "r²SCAN single point with electric field gradients on a coarser k-mesh as a check (9 atoms, 1,215 k-points): 33 s on 4 vCPUs (Intel Xeon).", "r²SCAN single point (9 atoms, 588 k-points): 47 s on 4 vCPUs (AMD EPYC).", "Together these used 12 vCPU-minutes."]}}